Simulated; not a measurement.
{"formula": "K2CeBr2Cl4", "space_group": "C2/m", "property": "electric field gradients and quadrupole couplings", "method": {"name": "r²SCAN+rVV10", "program": "dft", "known_error": "In our tests on 74 crystals, 83 quadrupole couplings of various elements lay typically 10% from the measured ones, and within 25% four times in five, though small ones can be far off."}, "notes": ["The gradients are for atoms at rest. Vzz is the tensor's principal value of largest size. A coupling is the size of eQVzz/h, for the isotope's tabulated quadrupole moment Q (Stone, IAEA, INDC(NDS)-0833, 2021).", "Spin–orbit coupling is left out, which can move the gradients at and beside Ce. In our tests it moved some heavy elements' by next to nothing, and Bi's in Bi₂Se₃ by over half.", "The remaining notes are on the crystal's structure and ground state.", "The gap of a halide in r²SCAN+rVV10 is typically 25 to 35% too narrow, by our tests."], "structure": {"cell": {"a": 12.999, "b": 7.191, "c": 7.45, "beta": 126.02}, "sites": [["K", "4i", 0.241, 0, 0.7733], ["Ce", "2a", 0, 0, 0], ["Br", "4i", 0.2566, 0, 0.3504], ["Cl", "8j", 0.0485, 0.2519, 0.8051]], "relaxed_in": "r²SCAN+rVV10", "starting_structure": "a calculated one, made by putting other elements into a structure from the Materials Project or the Crystallography Open Database and relaxing it with the learned potential PET-OMat"}, "values": {"sites": {"K": {"Vzz_1e21_V_per_m2": -0.44, "asymmetry": 0.71, "isotope": "39K", "quadrupole_coupling_size_MHz": 0.645, "highest_NQR_line_MHz": 0.349}, "Ce": {"Vzz_1e21_V_per_m2": -5.22, "asymmetry": 0.79}, "Br": {"Vzz_1e21_V_per_m2": 6.06, "asymmetry": 0.27, "isotope": "79Br", "quadrupole_coupling_size_MHz": 45.2, "highest_NQR_line_MHz": 22.9}, "Cl": {"Vzz_1e21_V_per_m2": 2.2, "asymmetry": 0.31, "Vzz_axis": "towards a neighbouring Ce", "isotope": "35Cl", "quadrupole_coupling_size_MHz": 4.34, "highest_NQR_line_MHz": 2.2}}}, "ground_state": {"method": "r²SCAN+rVV10", "program": "dft", "energy_above_hull_meV_per_atom": 31, "magnetic_order": "none"}, "notes_on_the_results": {"notes": ["By Löwdin's projections, Cl's p orbital along the axis of Vzz holds 1.75 electrons, and the two across it 1.86 each on average. These counts move charge from anions to cations, so they compare only between sites with like neighbours, and to about 0.03 electron. In our tests an imbalance of under 0.2 electron followed the gradient poorly."]}, "run_times": {"this_property": ["r²SCAN+rVV10 single point with electric field gradients (9 atoms, 144 k-points): 40 s on 4 vCPUs (AMD EPYC).", "r²SCAN+rVV10 single point (9 atoms, 144 k-points): 61 s on 4 vCPUs (Intel Xeon).", "Together these used 6.7 vCPU-minutes."]}}